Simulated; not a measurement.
{"formula": "Y2RuPd", "space_group": "P4/mmm", "property": "Mössbauer parameters", "of": {"nucleus": "99Ru"}, "method": {"name": "r²SCAN", "program": "dft", "known_error": "In our tests its isomer shifts missed 11 measured ones by 0.06 mm/s on average, of a range of 1.9."}, "notes": ["The parameters are for atoms at rest. Velocities are for the γ ray of 89.4 keV. The coupling is eQVzz, for the excited level's tabulated quadrupole moment Q of +231 mb (Stone, IAEA, INDC(NDS)-0833, 2021).", "The isomer shift is against Ru metal, from the density at the nucleus by a straight line that is fitted to the measured shifts of 11 sites. Four of those are complex ions, which we calculated in salts of our own choice. We haven't compared this nucleus's calculated couplings with measured ones."], "structure": {"cell": {"a": 4.855, "c": 3.457}, "sites": [["Y", "2e", 0, 0.5, 0.5], ["Ru", "1a", 0, 0, 0], ["Pd", "1c", 0.5, 0.5, 0]], "relaxed_in": "r²SCAN", "starting_structure": "a calculated one from the Open Quantum Materials Database"}, "values": {"sites": {"Ru": {"isomer_shift_mm_per_s": -0.15, "quadrupole_coupling_mm_per_s": -0.43, "Vzz_1e21_V_per_m2": -5.6, "asymmetry": 0, "Vzz_axis": "along c"}}}, "ground_state": {"method": "r²SCAN", "program": "dft", "energy_above_hull_meV_per_atom": 43, "magnetic_order": "none"}, "notes_on_the_results": {"notes": ["By Löwdin's projections, Ru's d orbitals hold 7.60 electrons, and dxy + dx²−y² − (dxz + dyz)/2 − dz² is +0.01, with z along the axis of Vzz. These counts move charge from anions to cations, so they compare only between sites with like neighbours, and to about 0.03 electron. A positive imbalance makes Vzz more positive, but uneven p orbitals, which aren't counted, often outweigh it.", "The remaining notes are on the crystal's structure and ground state.", "The crystal lies 43 meV per atom above another structure of this formula, one from OQMD in space group P4/mmm too but with its atoms arranged differently."]}, "run_times": {"this_property": ["r²SCAN single point with electric field gradients (4 atoms, 12,544 k-points): 19 s on 16 vCPUs (Intel Xeon).", "r²SCAN single point with electric field gradients (4 atoms, 4,608 k-points): 31 s on 4 vCPUs (Intel Xeon).", "r²SCAN single point (4 atoms, 2,560 k-points): 34 s on 4 vCPUs (Intel Xeon).", "Together these used 9.4 vCPU-minutes."]}}